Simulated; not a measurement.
{"material": "P4₂/mnm TaO₂(100) on Pm-3m FeNi₃(111)", "family": "joints between two conductors", "design": {"substrate": "FeNi3", "film": "TaO2", "fit": 1}, "method": "One abrupt interface between two stoichiometric slabs in vacuum, at 0 K, with the film strained to the substrate. Indices are on the axes of each space group's standard setting. Each crystal was relaxed beforehand in r²SCAN+rVV10 in VASP. The learned potential PET-MAD ranked its faces and endings, and with D3 chose the arrangement, and but for magnetic metals and some other magnets set the film's thinning and inner displacements and each slab's far face, which DFT holds as they are. r²SCAN+rVV10 in our DFT code (PAW, 480 eV, dipole correction) relaxed up to 6 Å on each side of the interface, and the same atoms of each slab alone, for up to three pairs of endings. The values are those of the pair with the highest work of separation less the cost of its two cuts, which is the potential's less what the bare slabs gain in DFT.", "check_against_measurements": {"summary": "The works were compared with published values for 30 pairs. The 6 pairs of solid elements, whose values rest on estimated surface energies, were 0.27 J/m² off (root mean square), but the 24 of a metal on a carbide, nitride or boride, mostly measured as liquid drops and then raised by 28% (the median by which the solid metals' calculated surface energies exceed their liquids' measured surface tensions), were 1.3 J/m² too high on average, and their differences hardly beat predicting none (1.15 against 1.26 J/m²). The work functions of 41 faces, nearly all of elements, were 0.31 eV off, and 0.11 eV too low on average. Works between other compounds, and the distance, are unchecked. About a fifth of the library was added after this comparison: most of its magnets, ordered alloys and semimetals, every crystal of over 24 atoms, and those with Pr, Nd or a noble gas.", "properties": {"work of separation": {"bar": "missed, with an error in a change of 1.18 J/m², against a bar of 0.45 and 1.44 for predicting no change", "least_change_taken_as_resolved": "1.45 J/m²"}, "contact potential": {"bar": "missed, with an error in a change of 0.41 eV, against a bar of 0.30 and 0.82 for predicting no change", "least_change_taken_as_resolved": "0.45 eV"}}}, "warnings": ["Nothing tests how far the two crystals would react in time, or whether this interface could be grown. Other faces, endings or oxygen contents can give very different values."], "substrate": {"formula": "FeNi3", "space_group": "Pm-3m", "lattice_lengths_A": [3.505, 3.505, 3.505], "face": "(111)", "cells_in_the_ending": 1, "outer_planes_before_relaxing": "FeNi₃, FeNi₃ at 2.0 Å", "on_the_relaxed_bare_face": "each element's outermost atom lies at a depth of 0.0 Å for Fe and 0.0 Å for Ni", "bare_work_function_eV": 5.14}, "film": {"formula": "TaO2", "space_group": "P4_2/mnm", "lattice_lengths_A": [4.948, 4.948, 2.853], "face": "(100)", "cells_in_the_ending": 1, "outer_planes_before_relaxing": "O, Ta at 1.1 Å, O at 2.1 Å, O at 2.5 Å", "on_the_relaxed_bare_face": "each element's outermost atom lies at a depth of 0.0 Å for O and 1.4 Å for Ta", "note": "The lattice lengths are the unstrained crystal's, and the bare levels the strained film's.", "bare_work_function_eV": 4.54}, "fit": "3 cells of TaO₂(100) on 2 of FeNi₃(111), with [010] along [10-1], in 42.5 Å² and 93 atoms; the film is strained by +0.3% and +0.2% in the plane and −0.2% along its normal", "values": {"work_of_separation_J_per_m2": 1.95, "shortest_distance_across_A": 1.97, "contact_potential_eV": -0.6}, "standard_errors": {}, "definitions": {"work_of_separation_J_per_m2": "The energy to part the interface into two relaxed slabs, with the film still strained.", "shortest_distance_across_A": "The shortest distance between an atom of the substrate and one of the film.", "contact_potential_eV": "The film's work function less the substrate's, on the bare faces that join."}, "search": ["the learned potential PET-MAD, with D3's dispersion, relaxed 32 placings, and has a work of separation of 2.00 J/m² for this one", "FeNi₃ ends, before relaxing and in one cell of its face, in FeNi₃, FeNi₃ at 2.0 Å", "TaO₂ ends, before relaxing and in one cell of its face, in O, Ta at 1.1 Å, O at 2.1 Å, O at 2.5 Å", "the potential has no spin, and was given Cr in place of Fe", "in the search, ferromagnetic FeNi₃ kept its bulk's structure throughout"], "other_endings": [], "bonding": "shortest distance across 1.97 Å (O–Ni, the film's atom first); contacts within 1.17 times their covalent radii and 0.7 Å of both atoms' shortest: O–Ni 7.1 per nm² at 1.97–2.03 Å, O–Fe 2.4 per nm² at 2.07 Å, Ta–Ni 9.4 per nm² at 2.42–3.08 Å, Ta–Fe 4.7 per nm² at 2.56–2.60 Å", "structure": {"cell_A": [[4.956, 0.0, 0.0], [0.0, 8.584, 0.0], [0.0, 0.0, 38.4]], "symbols": "Fe Ni Ni Ni Fe Ni Ni Ni Fe Ni Ni Ni Fe Ni Ni Ni Fe Ni Ni Ni Fe Ni Ni Ni Fe Ni Ni Ni Fe Ni Ni Ni Fe Ni Ni Ni Fe Ni Ni Ni Fe Ni Ni Ni Fe Ni Ni Ni O Ta O O Ta O O Ta O O Ta O O Ta O O Ta O O Ta O O Ta O O Ta O O Ta O O Ta O O Ta O O Ta O O Ta O O Ta O", "substrate_atoms": 48, "positions_from_the_learned_potential_A": [[2.48, 1.43, 7.49], [3.72, 3.58, 7.49], [4.96, 1.43, 7.49], [1.24, 3.58, 7.49], [0.0, 2.86, 9.51], [3.72, 0.72, 9.51], [2.48, 2.86, 9.51], [1.24, 0.72, 9.51], [0.0, 0.0, 11.53], [1.24, 2.15, 11.53], [2.48, -0.0, 11.53], [3.72, 2.15, 11.53], [2.48, 1.43, 13.56], [3.72, 3.58, 13.56], [4.96, 1.43, 13.56], [1.24, 3.58, 13.56], [0.0, 2.86, 15.58], [3.72, 0.72, 15.58], [2.48, 2.86, 15.58], [1.24, 0.72, 15.58], [0.0, 0.0, 17.6], [1.24, 2.15, 17.6], [0.0, 4.29, 17.6], [3.72, 2.15, 17.6], [4.96, 5.72, 7.49], [1.24, 7.87, 7.49], [2.48, 5.72, 7.49], [3.72, 7.87, 7.49], [2.48, 7.15, 9.51], [1.24, 5.01, 9.51], [0.0, 7.15, 9.51], [3.72, 5.01, 9.51], [2.48, 4.29, 11.53], [3.72, 6.44, 11.53], [0.0, 4.29, 11.53], [1.24, 6.44, 11.53], [0.0, 5.72, 13.56], [1.24, 7.87, 13.56], [2.48, 5.72, 13.56], [3.72, 7.87, 13.56], [2.48, 7.15, 15.58], [1.24, 5.01, 15.58], [4.96, 7.15, 15.58], [3.72, 5.01, 15.58], [2.48, 4.29, 17.6], [3.72, 6.44, 17.6], [2.48, -0.0, 17.6], [1.24, 6.44, 17.6], [0.28, 0.01, 30.91], [4.84, 7.16, 29.67], [3.58, 0.01, 28.93], [1.24, 7.16, 28.33], [2.38, 0.0, 27.28], [3.53, 7.15, 26.3], [1.01, 0.01, 25.88], [4.88, 7.16, 24.82], [3.73, 0.01, 23.9], [1.3, 7.14, 23.4], [2.42, 8.58, 22.36], [3.63, 7.19, 21.49], [1.08, 0.01, 20.87], [0.0, 7.17, 19.82], [3.67, 0.01, 19.18], [0.28, 2.87, 30.91], [4.84, 1.44, 29.67], [3.58, 2.87, 28.93], [1.24, 1.43, 28.33], [2.38, 2.86, 27.28], [3.53, 1.43, 26.3], [1.01, 2.87, 25.88], [4.88, 1.44, 24.82], [3.75, 2.87, 23.86], [1.3, 1.46, 23.4], [2.43, 2.75, 22.33], [3.63, 1.4, 21.5], [1.03, 2.89, 20.89], [0.0, 1.43, 19.81], [3.55, 2.83, 19.44], [0.28, 5.73, 30.91], [4.84, 4.3, 29.67], [3.58, 5.73, 28.93], [1.24, 4.29, 28.33], [2.38, 5.72, 27.28], [3.53, 4.29, 26.3], [1.01, 5.73, 25.88], [4.88, 4.3, 24.82], [3.75, 5.73, 23.86], [1.38, 4.3, 23.34], [2.43, 5.85, 22.33], [3.47, 4.3, 21.57], [1.02, 5.7, 20.9], [4.85, 4.3, 19.91], [3.56, 5.76, 19.44]], "relaxed_positions_A": [[2.48, 1.43, 7.49], [3.72, 3.58, 7.49], [4.96, 1.43, 7.49], [1.24, 3.58, 7.49], [0.0, 2.86, 9.51], [3.72, 0.72, 9.51], [2.48, 2.86, 9.51], [1.24, 0.72, 9.51], [0.0, 0.0, 11.53], [1.24, 2.15, 11.53], [2.48, 0.0, 11.53], [3.72, 2.15, 11.53], [2.48, 1.43, 13.58], [3.72, 3.58, 13.53], [4.96, 1.42, 13.56], [1.24, 3.58, 13.54], [0.01, 2.84, 15.53], [3.72, 0.73, 15.64], [2.48, 2.88, 15.57], [1.25, 0.72, 15.65], [0.07, -0.01, 17.7], [1.22, 2.23, 17.66], [0.04, 4.32, 17.35], [3.7, 2.25, 17.58], [4.96, 5.72, 7.49], [1.24, 7.87, 7.49], [2.48, 5.72, 7.49], [3.72, 7.87, 7.49], [2.48, 7.15, 9.51], [1.24, 5.01, 9.51], [0.0, 7.15, 9.51], [3.72, 5.01, 9.51], [2.48, 4.29, 11.53], [3.72, 6.44, 11.53], [0.0, 4.29, 11.53], [1.24, 6.44, 11.53], [-0.0, 5.75, 13.54], [1.24, 7.88, 13.58], [2.48, 5.75, 13.53], [3.72, 7.88, 13.58], [2.48, 7.18, 15.66], [1.27, 5.05, 15.49], [4.95, 7.16, 15.6], [3.7, 5.02, 15.5], [2.43, 4.31, 17.58], [3.72, 6.34, 17.57], [2.46, 0.03, 17.74], [1.22, 6.37, 17.65], [0.43, -0.04, 30.93], [4.99, 7.12, 29.68], [3.73, -0.04, 28.95], [1.39, 7.11, 28.35], [2.54, -0.04, 27.3], [3.68, 7.11, 26.31], [1.16, -0.04, 25.9], [5.04, 7.12, 24.84], [3.93, -0.04, 23.88], [1.51, 7.13, 23.4], [2.57, 8.55, 22.36], [3.65, 7.15, 21.54], [1.14, -0.04, 20.94], [0.1, 7.12, 19.85], [3.74, -0.03, 19.32], [0.43, 2.83, 30.93], [4.99, 1.4, 29.68], [3.73, 2.83, 28.95], [1.39, 1.39, 28.35], [2.54, 2.82, 27.3], [3.68, 1.39, 26.31], [1.16, 2.83, 25.9], [5.04, 1.39, 24.84], [3.94, 2.82, 23.87], [1.51, 1.38, 23.4], [2.56, 2.92, 22.34], [3.66, 1.36, 21.55], [1.18, 2.81, 20.93], [0.11, 1.39, 19.85], [3.77, 2.82, 19.46], [0.43, 5.69, 30.93], [4.99, 4.26, 29.68], [3.73, 5.69, 28.95], [1.39, 4.25, 28.35], [2.54, 5.68, 27.3], [3.68, 4.25, 26.31], [1.16, 5.69, 25.9], [5.04, 4.26, 24.84], [3.94, 5.7, 23.87], [1.5, 4.26, 23.46], [2.56, 5.59, 22.34], [3.8, 4.26, 21.5], [1.18, 5.69, 20.92], [5.16, 4.25, 19.76], [3.77, 5.68, 19.43]], "largest_force_eV_per_A": 0.065}, "run_times": ["structure search with the learned potential PET-MAD and D3 (93 atoms): 182 s on 16 vCPUs (Intel Xeon).", "r²SCAN+rVV10 relaxation of a slab in our DFT code, 3 runs (45 to 93 atoms): 87 to 1,699 s each on 16 vCPUs (AMD EPYC, Intel Xeon).", "r²SCAN+rVV10 single point of a slab in our DFT code (93 atoms): 324 s on 60 vCPUs (AMD EPYC).", "r²SCAN+rVV10 single point of a slab in our DFT code, 2 runs (45 to 48 atoms): 32 to 203 s each on 16 vCPUs (AMD EPYC)."]}